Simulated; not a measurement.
{"formula": "Ca2Ni3RhAs4", "space_group": "P-4m2", "property": "magnetic ground state among collinear orders", "method": {"name": "r²SCAN", "program": "dft", "known_error": "On metals of V to Ni other than oxides and halides in our tests, it told rightly whether a magnet has a net moment or is an antiferromagnet in 82 of 96, made strong magnets' net moments 14% too large on average, and gave moments to 13 of 22 that have no magnetic order. Its competing phases and elements may have used any of our builds. Put on one zero, their energies agreed within 0.13 meV per atom in nine of ten, but about one magnetic run in fifty ended in another state."}, "notes": ["The moments are spins alone, and a site's is that within a sphere whose radius is about 0.4 of its atom's shortest bond.", "A label such as Ni1 counts that element's sites, in the structure's order.", "Plain r²SCAN's moments in the antiferromagnetic metals that we tested were about right where the measured ones are large, but 1 to 2 μB too high where those are about 2 μB or less. Plain r²SCAN also gives moments, small or large, to many metals that have no magnetic order."], "caution": "Some of these results are doubtful; see the notes after them.", "values": {"magnetic_order": "antiferromagnetic", "kind_of_order_is_decided_in_this_method": false, "net_moment_μB_per_formula_unit": 0.0, "site_moments_μB": {"Ni1": [0.57, -0.57], "Ni2": [0.05, -0.05], "Rh": [0.34, -0.34]}, "list_of_orders": [{"order": "the ground state's order (spins opposed in none of the Ni1–Ni1 pairs at 4.13 Å and all at 9.69 Å)", "energy_meV_per_magnetic_atom": -2.8}, {"order": "parallel spins", "energy_meV_per_magnetic_atom": 0}, {"order": "spins opposed in all of the Ni1–Ni1 pairs at 4.13 Å and all at 9.69 Å (no moment on Rh)", "energy_meV_per_magnetic_atom": 14.7}, {"order": "no moments", "energy_meV_per_magnetic_atom": 15.6}]}, "structure": {"cell": {"a": 4.134, "c": 9.694}, "sites": [["Ca", "2g", 0, 0.5, 0.2545], ["Ni", "1a", 0, 0, 0], ["Ni", "2g", 0, 0.5, 0.619], ["Rh", "1b", 0.5, 0.5, 0], ["As", "1c", 0.5, 0.5, 0.5], ["As", "1d", 0, 0, 0.5], ["As", "2g", 0, 0.5, 0.8594]], "relaxed_in": "r²SCAN", "starting_structure": "a calculated one from the Alexandria database"}, "ground_state": {"method": "r²SCAN", "program": "dft", "energy_above_hull_meV_per_atom": 25}, "notes_on_the_results": {"notes": ["By their coarse meshes of k-points, the list's energies can be several meV off.", "The magnetic order is undecided, since the lowest states are too close to rank with confidence. One of them has a net moment of 1.1 μB per formula unit, and the values are for another. Spins are parallel out to 9.24 Å, and opposed in all of the Ni1–Ni1 pairs at 9.69 Å and in all of the Rh–Rh pairs at 9.69 Å. The spins form alternating (001) layers, 9.7 Å apart.", "This is the lowest state found from 11 collinear starts. The list's distances and energies, per magnetic atom, are from rougher runs with fewer k-points, on the structure relaxed from parallel spins. With the full k-points, and relaxed only where that promised a gain, this state lies 1.0 meV per magnetic atom below parallel spins. Relaxing this order promised next to no gain, so its structure is the one to which the parallel start relaxed. The list leaves out further states, from +16.4 up. The atoms that count as magnetic here are 1/3 of the Ni and all of the Rh."]}}